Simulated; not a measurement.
{"formula": "FeAs4", "space_group": "C2/c", "property": "effective masses", "method": {"name": "r²SCAN without spin–orbit coupling or phonons, as the bare bands' conductivity masses, averaged over each edge's carriers at 300 K", "program": "The DFT code and BoltzTraP2 26.3.1", "known_error": "We have no test on the edges of a gap that may lie between d levels, whose masses depend strongly on the functional."}, "notes": ["A carrier's mass is the harmonic mean over directions.", "The distance to the next band is the least at one k-point, among the states within 0.1 eV of the edge.", "Coordinates of k are in the reciprocal axes of the conventional cell.", "The remaining notes are on the crystal's structure and ground state.", "r²SCAN puts the magnetic metals Cr, Fe and Co too low in energy beside many of their compounds, so one that has been made can seem unstable, most of all where that element is among its competing phases."], "caution": "Some of these results are doubtful; see the notes after them.", "values": {"electron_mass_mₑ": 0.66, "electron_masses_by_direction_mₑ": {"at 5° from a": 0.37, "along b": 0.92, "at 5° from the normal to the ab plane": 1.3}, "electron_density_of_states_mass_mₑ": 0.68, "effective_density_of_conduction_states_at_300_K_per_cm3": 1.4e+19, "conduction_bottom_at": "zone-boundary point k = (0, 1, 0)", "distance_to_the_next_conduction_band_eV": 0.03, "hole_mass_mₑ": 1.0, "hole_masses_by_direction_mₑ": {"at 3° from the normal to the ab plane": 0.44, "at 3° from a": 2.0, "along b": 4.8}, "hole_density_of_states_mass_mₑ": 2.2, "effective_density_of_valence_states_at_300_K_per_cm3": 7.9e+19, "valence_top_at": "near k = (0.54, 0.04, 0.39)", "distance_to_the_next_valence_band_eV": 0.16}, "structure": {"cell": {"a": 5.477, "b": 11.108, "c": 11.899, "beta": 92.05}, "sites": [["Fe", "4c", 0.25, 0.25, 0], ["Fe", "4e", 0, 0.5808, 0.25], ["As", "8f", 0.0348, 0.4027, 0.553], ["As", "8f", 0.0575, 0.107, 0.5224], ["As", "8f", 0.2034, 0.2302, 0.2029], ["As", "8f", 0.2059, 0.0671, 0.7178]], "relaxed_in": "r²SCAN", "starting_structure": "a guess, made by putting other elements into another crystal's structure, and relaxing or resizing it with learned potentials"}, "ground_state": {"method": "r²SCAN", "program": "dft", "energy_above_hull_meV_per_atom": 17, "magnetic_order": "none"}, "notes_on_the_results": {"notes": ["HSE06 puts the valence top at zone-boundary point k = (0.5, 0.5, −0.5), so the holes' masses may differ from these.", "The gap of these bands, 0.50 eV, is well under HSE06's with spin–orbit coupling, 1.36, but HSE06 can overstate the gaps of such compounds, so either may be the nearer.", "The remaining notes are on the crystal's structure and ground state.", "In r²SCAN, a gap as narrow as this crystal's is often half the real one, or less."]}, "run_times": {"this_property": ["r²SCAN single point with band energies, 7 runs (20 atoms, 75 k-points): from 14 s (bands at 1 k-point) to 2.5 min (bands at 320 k-points) on 16 vCPUs (Intel Xeon), summing to 9.5 min.", "BoltzTraP2, band interpolation and Boltzmann transport (20 atoms, 11 bands, 801 irreducible k-points): 37 s on 4 vCPUs (Intel Xeon).", "Together these used 2.6 vCPU-hours."]}}